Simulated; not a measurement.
{"fragment": "CH3CH2CH2CH2", "formula": "C4H9", "face": "NiSi(010)", "about": "Part of a network of reactions for the thermal atomic layer deposition of NiSi on itself. The slab was cut from the crystal at rev-vdW-DF2's lattice (a = 5.156, b = 3.364, c = 5.600 Å), and is 6.7 Å thick, with its lowest 40% of atoms held and Ni and Si outermost. In rev-vdW-DF2 its surface energy is 16% above that of the lowest face that was tried, (111), at chemical potentials midway between those of the film's equilibria with its two neighbouring solids. In rev-vdW-DF2's tests of this slab with Cl, CO and an adatom, a finer k-mesh than the energies' moved an energy of adsorption by up to 0.01 eV (0.9%), a wider cell (where the site was the same) by 0.05 eV (3.9%), and more held layers by 0.03 eV (2.3%), where the percentages are of those energies' mean size. Large adsorbates in the wide cell also shift the top atoms sideways, by up to 0.5 Å, which those tests don't cover. ", "method": "Plane-wave PAW DFT. rev-vdW-DF2 made the structures and vibrations, from starts that learned potentials proposed, and r²SCAN+rVV10, optB88-vdW and RPBE are single points on those structures. optB88-vdW is close kin to rev-vdW-DF2, so their agreement shows little, and RPBE has no dispersion, so it binds large fragments too weakly. A star marks what is adsorbed. Each fragment is alone in its cell on a clean face, where a film that grows is crowded and rough. Energies are electronic, with no zero-point energy unless they say so. The slab is Ni40Si40, with its lowest 32 atoms held, in a cell of 1.16 nm² by 25 Å, with a dipole correction. Its k-mesh is 2×2 shifted for structures and 3×3 shifted for energies, which are extrapolated from a Gaussian smearing of 0.2 eV. Each energy had a search for lower electronic states. rev-vdW-DF2's also tested for a magnet, and the other methods have spin only where it found one. Free molecules and solids were relaxed in rev-vdW-DF2 too, in cells and meshes of their own, and each method has one cutoff for them and the slab. Atoms count as bonded within 1.22 times the sum of their covalent radii plus 0.1 Å, and hollows of different stacking aren't told apart. Wavenumbers are with the slab held still, so by the reduced mass the stretch of a bond to one of its atoms is too low, by up to about half where that atom is much the lighter.", "search": "The learned potential PET-MAD relaxed 112 starts, which were made by docking it at random sites. It then tried 64 changes to the lowest. Another learned potential relaxed 144 more starts. DFT relaxed 5 of the proposed structures.", "known_errors": ["Against 9 binding energies of H, O and small molecules on Ru, Rh and Ir, derived from measurements, the mean absolute error was 0.33 eV (29% of the mean size) in rev-vdW-DF2, 0.49 (43%) in r²SCAN+rVV10, 0.33 (29%) in optB88-vdW and 0.29 (25%) in RPBE. In rev-vdW-DF2, all of them were too strong. RPBE's error is mostly that of NH₃ and two alkanes, which it binds too weakly or not at all. In rev-vdW-DF2, 7 differences between them of over 0.2 eV (0.61 on average) were 25% off, and 100% had the right sign. So rev-vdW-DF2 missed our pass mark (0.2 eV and 25%, with differences under 50% off and 85% right in sign). Trends between faces are barely tested. No measured case had a halogen, a precursor or a large ligand, or was on Mo or a compound.", "A random 75 early fragments were searched again, about three times as hard and from another seed. In rev-vdW-DF2 that found a state over 0.1 eV lower (3% of a mean formation energy) in 6 of them, by at most 0.8 eV. The larger ones among them had had about 50 to 65 starts on PET-MAD, where later ones have 112."], "formation_energy_eV": {"reaction": "4 CH4(g) → CH3CH2CH2CH2* + 3.5 H2(g)", "rev-vdW-DF2": 1.43, "r²SCAN+rVV10": 1.53, "optB88-vdW": 1.39, "RPBE": 2.71, "range": "1.32 eV, 75% of their mean size (0.14 eV without RPBE)", "signs": "agree"}, "in_rev-vdW-DF2": {"bonded": "C to 1 Si", "bonds_to_the_slab_Å": {"C1–Si(s)": [1.92]}, "own_bonds_Å": {"C1–C4": 1.53, "C4–C7": 1.52, "C7–C10": 1.52}, "bader_charge_e": -0.62, "bader_charges_e": {"C1": -0.65, "C4": 0.05, "C7": 0.05, "C10": 0.03}, "work_function_eV": {"clean": 5.01, "with_it": 4.58}, "largest_move_of_a_slab_atom_Å": 0.13, "poses_and_their_eV_above_it_on_the_structures_mesh": [["C to 1 Si", 0.0], ["C to 1 Si", 0.03], ["C to 1 Si", 0.06]], "structure_Å": "C1 0.00 0.00 1.92; H2 -0.14 -1.09 2.05; H3 -1.00 0.46 2.04; C4 1.01 0.53 2.94; H5 1.97 0.01 2.81; H6 0.65 0.28 3.96; C7 1.24 2.04 2.86; H8 1.59 2.29 1.82; H9 0.28 2.58 2.96; C10 2.28 2.56 3.84; H11 1.96 2.38 4.88; H12 3.25 2.07 3.68; H13 2.43 3.64 3.72; Si(s) 0.58 0.26 0.11"}, "run_times": ["a search for a fragment's poses with the learned potential PET-MAD (93 atoms): 541 s on 16 vCPUs (AMD EPYC).", "relaxations with a learned potential, and not DFT (93 atoms): 35 s on one shared H100.", "rev-vdW-DF2 relaxation of a slab, 6 runs (80 to 93 atoms): 40 to 924 s each on 16 vCPUs (AMD EPYC, Intel Xeon).", "rev-vdW-DF2 single point on a slab, with a search for lower electronic states, 3 runs (80 to 93 atoms): 38 to 545 s each on 16 vCPUs (AMD EPYC, Intel Xeon).", "r²SCAN+rVV10 single point on a slab, with a search for lower electronic states, 2 runs (80 to 93 atoms): 343 to 477 s each on 16 vCPUs (Intel Xeon).", "optB88-vdW single point on a slab, with a search for lower electronic states, 2 runs (80 to 93 atoms): 35 to 91 s each on 16 vCPUs (AMD EPYC, Intel Xeon).", "RPBE single point on a slab, with a search for lower electronic states, 2 runs (80 to 93 atoms): 28 to 139 s each on 16 vCPUs (AMD EPYC, Intel Xeon).", "rev-vdW-DF2 force constants of an adsorbate by finite differences in the DFT code, 3 runs (93 atoms): 310 to 1,457 s each on 16 vCPUs (AMD EPYC, Intel Xeon)."]}